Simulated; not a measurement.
{"formula": "ZnAs", "space_group": "Pbca", "property": "the band gap as a Kohn–Sham gap plus an explicit derivative discontinuity", "method": {"name": "the GLLB-SC potential, starting from the crystal as relaxed in r²SCAN", "program": "GPAW 26.7.0", "run_in": "GLLB-SC", "in_general": "Kuisma and colleagues' potential (2010) models exact exchange, and jumps when an electron is added. It runs self-consistently on the ground state's structure, in any antiferromagnetic order, without spin–orbit coupling. Against measured gaps (Tran and Blaha's list, 2017), at measured cells, ours err by 0.35 eV without bias for 29 common s–p semiconductors. They average 0.8 eV too high for 19 wide-gap insulators, and 0.9 too low for four copper(I) compounds. GPAW gives the levels and the discontinuity, and our own scripts find the band edges. Any check in JDFTx uses pseudopotentials from an atomic solver of our own, since it can't read GPAW's files."}, "structure": {"cell": {"a": 5.676, "b": 7.24, "c": 7.563}, "sites": [["Zn", "8c", 0.0361, 0.1149, 0.1333], ["As", "8c", 0.1367, 0.5738, 0.8991]], "relaxed_in": "r²SCAN", "starting_structure": "a measured one from the Crystallography Open Database"}, "values": {"band_gap_in_GLLB-SC_in_eV": 0.6, "excess_of_the_least_direct_gap_over_the_band_gap_in_GLLB-SC_in_eV": 0.31}, "notes_on_the_results": {"notes": ["Band gap in GLLB-SC, by GPAW, on the structure that r²SCAN gave: 0.60 eV, indirect, from a point near k = (0.45, 0, 0) to a point near k = (0.28, 0.23, 0.12). At their nearest, the two edges' k-points lie 0.29 Å⁻¹ apart. The least direct gap is 0.91 eV, at a point near k = (0.47, 0, 0). Here k is in the reciprocal axes of the conventional cell.", "The Kohn–Sham levels lie 0.42 eV apart, and the derivative discontinuity raises the empty ones by 0.18 eV.", "Band gap in r²SCAN itself, by our DFT code in the ground state: 0.62 eV, indirect, from a point near k = (0.45, 0, 0) to a point near k = (0.28, 0.24, 0.12)."]}, "run_times": {"this_calculation": ["GPAW, GLLB-SC ground state and band-edge search (16 atoms, 72 k-points): 6.8 min on 16 vCPUs (AMD EPYC)."]}}